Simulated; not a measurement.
{"conductor": "NbSi2 (C40)", "space_group": "P6_222 (180)", "shape": "a free-standing (10-11) film with both faces ending in Si that, as cut, lies 0.67 Å above the next layer, of Si", "atoms_in_the_bare_cut's_repeat": "Nb3Si8", "nominal_thickness_nm_at_r²SCAN's_lattice": 0.43, "series": ["The (10-11) films of NbSi2 (C40) with both faces ending in Si that, as cut, lies 0.67 Å above the next layer, of Si"], "about": "The ballistic conductance counts the channels that are open along the current, with the atoms at rest. It's the most that this perfect periodic structure could pass, with ideal contacts, and isn't a resistivity: a real line conducts far less once it's longer than a mean free path, and roughness can scatter its surface's states most.", "method": "Plane-wave PAW DFT in VASP, in r²SCAN, PBEsol and RPBE, at 450 eV, with the datasets Si and Nb_pv, about 15 Å of vacuum and no dipole correction. The structure is r²SCAN's, and in PBEsol and RPBE it's scaled evenly to that method's own bulk volume, without being relaxed again. The self-consistent run, which gives the work function, has a Gaussian smearing of 0.06 eV, and k-points that span 60 Å or more. In its fixed potential we took the bands and their slopes at 540 k-points in r²SCAN, on a mesh that is 3 times as fine near the Fermi level. Our own script then continued each level linearly across its cell of that mesh, found the chemical potential at 300 K, and averaged the number of open channels over the electrons' energies. The bulk's values are calculated likewise, along the same direction. The nominal thickness is that of a layer that holds the conductor's atoms at the bulk's mean volume for an atom. The excess energy is at 0 K, over as much of the bulk crystal as its atoms make, with the rest as diamond Si. That is a lower bound, as the conductor may form a richer compound before it can stand beside that element. 1 fΩ m² is 10⁻¹⁵ Ω m², and one quantum is 77.5 µS.", "structure_found_by": "It's a flat cut through the crystal. It keeps r²SCAN's bulk lattice along its plane, in the shortest repeat. PBEsol relaxed all its atoms, both as cut and from a shaken start with no symmetry. The shaken one ended no lower, to within 5 meV, so r²SCAN then relaxed the other. Longer repeats and other packings weren't searched, so it needn't be the lowest form, and a real film might reconstruct or break up. r²SCAN's relaxation has 0.1 eV of smearing, and k-points that span 40 Å or more. With those it also tried a start with parallel moments and one with mixed signs. The cell is 0.025 eV lower with moments, so it was relaxed again with them, and the other methods start from those. Each method's final run also started from larger moments, whose state is taken, with no further relaxation, if it's over 3 meV lower. Another magnetic order may be lower still.", "tests": "Our sums gave free electrons' exact conductance within 1% in one, two and three dimensions, but they can miscount at a node or a small gap, usually upwards, unless the mesh there is very fine. Several metals' bulk conductances are within about 1% of those that a second code, our DFT code, gave by another method, and CoSi's and CuAl2's within 3%. A finer mesh moved most tested bulks' by at most about 1%. In seven films, of Cu, Ru, Mo, NiAl, MoP, CoSi and NbAs, a cutoff of 600 eV, 5 Å more vacuum, denser k-points or a finer mesh for the bands moved r²SCAN's conductance by at most 1.1%, its excess energy by 0.4% and its work function by 0.03 eV (0.7%). ", "lab_check": "The conductance hasn't been checked against measurements. The work functions missed our check, on 24 clean faces of ten elements, in films of 1.5 nm or more, against Derry, Kern and Worth's recommended values (as arXiv:1902.07811 quotes them). On average r²SCAN's were 0.28 eV (5.9%) off, PBEsol's 0.20 eV (4.2%) and RPBE's 0.41 eV (8.7%), mostly too low, where our mark was 5%. Their changes between faces were 38 to 43% off, against a mark of 35%, though about 89% had the right sign.", "doubts": ["Some of these results are doubtful; see the notes after them."], "results": {"r²SCAN": {"ballistic_conductance_along": {"[1-210]": {"in_quanta_of_2e2_over_h_per_nm_of_width": 1.0, "per_area_of_the_cross_section_per_fOhm_m2": 0.181, "the_bulk's_per_fOhm_m2": 0.358, "over_the_bulk's": 0.505, "quanta_with_the_chemical_potential_shifted_by_eV": {"-0.2": 2.45, "-0.1": 1.77, "+0.1": 1.99, "+0.2": 2.13}, "percent_in_the_up_spin": 40, "conductivity_over_the_bulk's_if_all_states_had_one_lifetime": 0.303}, "[11-2-3]": {"in_quanta_of_2e2_over_h_per_nm_of_width": 0.789, "per_area_of_the_cross_section_per_fOhm_m2": 0.142, "the_bulk's_per_fOhm_m2": 0.368, "over_the_bulk's": 0.386, "quanta_with_the_chemical_potential_shifted_by_eV": {"-0.2": 2.09, "-0.1": 1.29, "+0.1": 1.83, "+0.2": 1.98}, "percent_in_the_up_spin": 47, "conductivity_over_the_bulk's_if_all_states_had_one_lifetime": 0.129}}, "density_of_states_at_the_chemical_potential_per_eV_and_atom_of_the_conductor": 0.307, "the_bulk's_density_of_states": 0.327, "work_function_eV": 4.88, "excess_energy_eV_per_atom": 0.846, "excess_energy_per_nominal_surface_J_m2": 1.99, "moments_in_the_atoms'_spheres_muB": {"least": -0.01, "most": 0.52, "sum": 0.72}}, "PBEsol": {"lengths_scaled_by": 0.9958, "ballistic_conductance_along": {"[1-210]": {"in_quanta_of_2e2_over_h_per_nm_of_width": 2.34, "per_area_of_the_cross_section_per_fOhm_m2": 0.423, "the_bulk's_per_fOhm_m2": 0.36, "over_the_bulk's": 1.18, "quanta_with_the_chemical_potential_shifted_by_eV": {"-0.2": 2.16, "-0.1": 1.99, "+0.1": 1.89, "+0.2": 1.99}, "percent_in_the_up_spin": 48, "conductivity_over_the_bulk's_if_all_states_had_one_lifetime": 0.613}, "[11-2-3]": {"in_quanta_of_2e2_over_h_per_nm_of_width": 2.24, "per_area_of_the_cross_section_per_fOhm_m2": 0.406, "the_bulk's_per_fOhm_m2": 0.377, "over_the_bulk's": 1.08, "quanta_with_the_chemical_potential_shifted_by_eV": {"-0.2": 1.9, "-0.1": 1.71, "+0.1": 1.67, "+0.2": 1.5}, "percent_in_the_up_spin": 47, "conductivity_over_the_bulk's_if_all_states_had_one_lifetime": 0.355}}, "density_of_states_at_the_chemical_potential_per_eV_and_atom_of_the_conductor": 0.972, "the_bulk's_density_of_states": 0.353, "work_function_eV": 4.87, "excess_energy_eV_per_atom": 0.888, "excess_energy_per_nominal_surface_J_m2": 2.11, "moments_in_the_atoms'_spheres_muB": {"least": 0.0, "most": 0.11, "sum": 0.17}}, "RPBE": {"lengths_scaled_by": 1.0076, "ballistic_conductance_along": {"[1-210]": {"in_quanta_of_2e2_over_h_per_nm_of_width": 1.42, "per_area_of_the_cross_section_per_fOhm_m2": 0.255, "the_bulk's_per_fOhm_m2": 0.354, "over_the_bulk's": 0.719, "quanta_with_the_chemical_potential_shifted_by_eV": {"-0.2": 2.4, "-0.1": 2.1, "+0.1": 2.05, "+0.2": 1.88}, "percent_in_the_up_spin": 38, "conductivity_over_the_bulk's_if_all_states_had_one_lifetime": 0.417}, "[11-2-3]": {"in_quanta_of_2e2_over_h_per_nm_of_width": 1.16, "per_area_of_the_cross_section_per_fOhm_m2": 0.207, "the_bulk's_per_fOhm_m2": 0.367, "over_the_bulk's": 0.564, "quanta_with_the_chemical_potential_shifted_by_eV": {"-0.2": 2.01, "-0.1": 1.66, "+0.1": 2.05, "+0.2": 1.58}, "percent_in_the_up_spin": 44, "conductivity_over_the_bulk's_if_all_states_had_one_lifetime": 0.186}}, "density_of_states_at_the_chemical_potential_per_eV_and_atom_of_the_conductor": 0.529, "the_bulk's_density_of_states": 0.365, "work_function_eV": 4.72, "excess_energy_eV_per_atom": 0.748, "excess_energy_per_nominal_surface_J_m2": 1.73, "moments_in_the_atoms'_spheres_muB": {"least": -0.01, "most": 0.44, "sum": 0.6}}, "PBEsol+SOC": {"no_result": "It's magnetic in PBEsol, and we added spin–orbit coupling only where there are no moments."}}, "agreement_on_the_conductance_per_area": {"[1-210]": {"range_across_methods_as_percent_of_their_mean": 85, "it_is": "above the bulk's in some methods, and below it in others"}, "[11-2-3]": {"range_across_methods_as_percent_of_their_mean": 105, "it_is": "above the bulk's in some methods, and below it in others"}}, "inside_the_film": {"about": "In r²SCAN. The shares of the conductance along [1-210] weigh each state by its projections on the atoms' spheres, which favour d orbitals.", "layers": 11, "spacings_of_the_top_layers_in_the_bulk_and_here_A": [[0.06, 0.285], [0.616, 0.434], [0.497, 0.636]], "percent_of_the_conductance_by_layer_from_the_top": [["Si", 3.3], ["Si", 3.7], ["Si", 3.3], ["Si", 2.8], ["Nb", 24.5], ["Nb", 25.0], ["Nb", 24.5], ["Si", 2.8], ["Si", 3.3], ["Si", 3.7], ["Si", 3.3]]}, "structure_in_r²SCAN": {"repeat_A": [[4.8062, 0.0, 0.0], [2.4031, 7.7937, 0.0]], "currents'_directions": {"[1-210]": [1.0, 0.0, 0.0], "[11-2-3]": [0.295, -0.956, 0.0]}, "atoms_A": [["Si", 3.748, 10.233, 7.568], ["Si", 0.941, 4.758, 7.853], ["Si", 4.813, 7.222, 8.287], ["Si", 3.561, 4.183, 8.923], ["Nb", 1.295, 9.498, 8.469], ["Nb", 2.402, 6.499, 9.3], ["Nb", 1.295, 3.5, 10.131], ["Si", 3.561, 8.815, 9.677], ["Si", 0.007, 5.776, 10.313], ["Si", 0.941, 8.241, 10.747], ["Si", -1.058, 2.765, 11.032]], "their_moments_muB": [0.0, 0.03, -0.01, 0.01, 0.06, 0.51, 0.06, 0.01, -0.01, 0.03, 0.0]}, "notes_on_the_results": {"doubts": ["The density hadn't fully settled in the relaxation's last step, so the structure and the moments that are listed with it are less sure.", "It has moments in r²SCAN, unlike the bulk in these runs. r²SCAN tends to overestimate a metal's moments, so they may be too large or spurious.", "The methods differ by over half on the largest moment, which is part of their spread.", "In r²SCAN and RPBE the conductance changes by over half within 0.1 eV of the chemical potential, so a small error in the levels would move it much."]}, "run_times": ["r²SCAN relaxation of a bulk crystal, in VASP, 4 runs (2 to 9 atoms): 14 to 308 s each on 16 vCPUs (AMD EPYC, Intel Xeon).", "r²SCAN bands of a bulk crystal, in VASP (9 atoms): 323 s on 32 vCPUs (AMD EPYC).", "PBEsol relaxation of a bulk crystal, in VASP, 4 runs (2 to 9 atoms): 5 to 167 s each on 16 vCPUs (AMD EPYC, Intel Xeon).", "PBEsol bands of a bulk crystal, in VASP (9 atoms): 148 s on 32 vCPUs (AMD EPYC).", "RPBE relaxation of a bulk crystal, in VASP, 4 runs (2 to 9 atoms): 10 to 211 s each on 16 vCPUs (AMD EPYC, Intel Xeon).", "RPBE bands of a bulk crystal, in VASP (9 atoms): 191 s on 32 vCPUs (Intel Xeon).", "PBEsol bands with spin–orbit coupling of a bulk crystal, in VASP (9 atoms): 907 s on 32 vCPUs (AMD EPYC).", "PBEsol relaxation of a film, in VASP, 2 runs (11 atoms): 544 to 678 s each on 16 vCPUs (Intel Xeon).", "r²SCAN relaxation of a film, in VASP, 2 runs (11 atoms): 798 to 2,062 s each on 16 vCPUs (AMD EPYC).", "r²SCAN single point of a film, in VASP, 3 runs (11 atoms): 658 to 961 s each on 16 vCPUs (AMD EPYC).", "r²SCAN relaxation of a film, in VASP, which ended unfinished, 2 runs (11 atoms): 1,911 to 2,019 s each on 16 vCPUs (AMD EPYC, Intel Xeon).", "r²SCAN bands of a film, in VASP (11 atoms): 16,327 s on 16 vCPUs (AMD EPYC).", "r²SCAN single point of a bulk crystal, in VASP, 2 runs (2 to 9 atoms): 27 to 1,085 s each on 16 vCPUs (AMD EPYC).", "PBEsol bands of a film, in VASP (11 atoms): 5,437 s on 16 vCPUs (AMD EPYC).", "PBEsol single point of a film, in VASP (11 atoms): 341 s on 16 vCPUs (AMD EPYC).", "PBEsol single point of a bulk crystal, in VASP, 2 runs (2 to 9 atoms): 9 to 873 s each on 16 vCPUs (Intel Xeon).", "RPBE bands of a film, in VASP (11 atoms): 6,043 s on 16 vCPUs (Intel Xeon).", "RPBE single point of a film, in VASP (11 atoms): 306 s on 16 vCPUs (AMD EPYC).", "RPBE single point of a bulk crystal, in VASP, 2 runs (2 to 9 atoms): 9 to 511 s each on 16 vCPUs (AMD EPYC)."]}